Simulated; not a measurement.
{"formula": "SrGeSeO6", "space_group": "P312", "property": "band gap", "method": {"name": "HSE06, without phonons or spin–orbit coupling, but for the values that name the coupling", "program": "dft"}, "notes": ["HSE06's band edges were sought on its k-mesh, at points where the ground state's bands lie at or near their edges, and where its own levels pointed to a narrower gap. So a place that symmetry doesn't fix is usually taken from those bands, and is only rough.", "Coordinates of k are in the reciprocal axes of the conventional cell."], "structure": {"cell": {"a": 4.903, "c": 5.443}, "sites": [["Sr", "1a", 0, 0, 0], ["Ge", "1d", "1/3", "2/3", 0.5], ["Se", "1f", "2/3", "1/3", 0.5], ["O", "6l", 0.3882, 0.013, 0.6908]], "relaxed_in": "r²SCAN", "starting_structure": "a calculated one from the Open Quantum Materials Database"}, "values": {"band_gap_eV": 4.77, "gap_type": "indirect", "valence_top_at": "near k = (0.25, 0, 0)", "conduction_bottom_at": "Γ", "least_direct_gap_eV": 4.92, "least_direct_gap_at": "Γ", "band_gap_with_spin_orbit_eV": 4.77}, "ground_state": {"method": "r²SCAN", "program": "dft", "energy_above_hull_meV_per_atom": 112, "band_gap_eV": 3.53, "magnetic_order": "none"}, "notes_on_the_results": {"notes": ["Spin–orbit coupling doesn't change the gap in r²SCAN on this structure, and so is taken not to change HSE06's."], "on_the_method": {"known_error": "In our tests on crystals other than halides to which it gave 4 to 6 eV, HSE06 missed 14 measured band gaps by 0.4 eV on average, nearly always too narrow, and 28 edges of absorption by as much, either way."}}, "run_times": {"this_property": ["HSE06 single point (9 atoms, 4×4×4 k-mesh): 9 s on 16 vCPUs (AMD EPYC).", "r²SCAN+SOC single point with band energies (9 atoms, 96 k-points, with a search for the band edges over many further k-points): 15 s on 16 vCPUs (AMD EPYC).", "Together these used 6.4 vCPU-minutes.", "Of these, the runs added for a study of the band edges with spin–orbit coupling (methods run: r²SCAN+SOC) used 4.0 vCPU-minutes.", "A calculation may also rest on runs that weren't added for it."]}}